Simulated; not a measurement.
{"formula": "Cs3BaGe2Br9", "space_group": "P-3m1", "property": "electric field gradients and quadrupole couplings", "method": {"name": "r²SCAN+rVV10", "program": "dft", "known_error": "In our tests on 74 crystals, 83 quadrupole couplings of various elements lay typically 10% from the measured ones, and within 25% four times in five, though small ones can be far off."}, "notes": ["The gradients are for atoms at rest. Vzz is the tensor's principal value of largest size. A coupling is the size of eQVzz/h, for the isotope's tabulated quadrupole moment Q (Stone, IAEA, INDC(NDS)-0833, 2021). A site's number counts its element's sites in the structure's order.", "The remaining notes are on the crystal's structure and ground state.", "The gap of a halide in r²SCAN+rVV10 is typically 25 to 35% too narrow, by our tests."], "structure": {"cell": {"a": 8.02, "c": 10.193}, "sites": [["Cs", "1a", 0, 0, 0], ["Cs", "2d", "1/3", "2/3", 0.2978], ["Ba", "1b", 0, 0, 0.5], ["Ge", "2d", "1/3", "2/3", 0.847], ["Br", "3e", 0.5, 0, 0], ["Br", "6i", 0.1748, 0.8252, 0.689]], "relaxed_in": "r²SCAN+rVV10", "starting_structure": "a calculated one from the Alexandria database"}, "values": {"sites": {"Cs1": {"Vzz_1e21_V_per_m2": 0.49, "asymmetry": 0.0, "isotope": "133Cs", "quadrupole_coupling_size_MHz": 0.041, "highest_NQR_line_MHz": 0.009}, "Cs2": {"Vzz_1e21_V_per_m2": 0.75, "asymmetry": 0.0, "isotope": "133Cs", "quadrupole_coupling_size_MHz": 0.062, "highest_NQR_line_MHz": 0.013}, "Ba": {"Vzz_1e21_V_per_m2": -3.73, "asymmetry": 0.0, "isotope": "137Ba", "quadrupole_coupling_size_MHz": 21.3, "highest_NQR_line_MHz": 10.6}, "Ge": {"Vzz_1e21_V_per_m2": -0.094, "asymmetry": 0.0, "isotope": "73Ge", "quadrupole_coupling_size_MHz": 0.448, "highest_NQR_line_MHz": 0.075}, "Br1": {"Vzz_1e21_V_per_m2": 25.6, "asymmetry": 0.03, "Vzz_axis": "towards a neighbouring Ge", "isotope": "79Br", "quadrupole_coupling_size_MHz": 191, "highest_NQR_line_MHz": 95.6}, "Br2": {"Vzz_1e21_V_per_m2": 16.4, "asymmetry": 0.09, "Vzz_axis": "towards a neighbouring Ge", "isotope": "79Br", "quadrupole_coupling_size_MHz": 122, "highest_NQR_line_MHz": 61.2}}}, "ground_state": {"method": "r²SCAN+rVV10", "program": "dft", "energy_above_hull_meV_per_atom": 64, "magnetic_order": "none"}, "notes_on_the_results": {"notes": ["By Löwdin's projections, Br1's p orbital along the axis of Vzz holds 1.60 electrons, and the two across it 1.87 each on average; Br2's p orbital along the axis of Vzz holds 1.66 electrons, and the two across it 1.87 each on average. These counts move charge from anions to cations, so they compare only between sites with like neighbours, and to about 0.03 electron. In our tests such counts followed large changes of a gradient, but not always those of about 10%."]}, "run_times": {"this_property": ["r²SCAN+rVV10 single point with electric field gradients (15 atoms, 100 k-points): 15 s on 16 vCPUs (Intel Xeon).", "r²SCAN+rVV10 single point (15 atoms, 100 k-points): 45 s on 16 vCPUs (Intel Xeon).", "Together these used 16 vCPU-minutes."]}}